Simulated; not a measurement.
{"formula": "Nb3Br8", "space_group": "R-3m", "property": "a calculation that gave no result", "of": {"calculation": "a fit to the energies of spin orders", "settings": {"transition": "Néel"}}, "method": {"name": "a fit to the energies of spin orders, for the crystal as relaxed in r²SCAN+rVV10", "program": "The DFT code for the ground state"}, "notes": ["The remaining notes are on the crystal's structure and ground state.", "r²SCAN+rVV10 can choose the wrong magnetic order, or give one to a crystal that really has none."], "caution": "The crystal's structure or ground state is in some doubt; see the notes after the results.", "structure": {"cell": {"a": 7.087, "c": 39.099}, "sites": [["Nb", "18h", 0.1343, 0.8657, 0.4154], ["Br", "6c", 0, 0, 0.2151], ["Br", "6c", 0, 0, 0.3648], ["Br", "18h", 0.1636, 0.8364, 0.9546], ["Br", "18h", 0.1666, 0.8334, 0.5398]], "relaxed_in": "r²SCAN+rVV10", "starting_structure": "a measured one from the Crystallography Open Database"}, "ground_state": {"method": "r²SCAN+rVV10", "program": "dft", "energy_above_hull_meV_per_atom": 0, "magnetic_order": "antiferromagnetic"}, "notes_on_the_results": {"notes": ["The calculation in r²SCAN+rVV10 gave no ordering temperature. The couplings were to be fitted to the energies of collinear orders. 12 runs were made, in cells of up to 44 atoms, of which 7 are left out, for moments that changed their sizes or directions. The k-meshes have 16 to 32 points. That leaves too few to fix the couplings, so there are no values. Spins that turn over or change size with their order don't follow a Heisenberg model.", "The remaining notes are on the crystal's structure and ground state.", "Where a spin is spread over several atoms, as here, the gap in r²SCAN+rVV10 was typically about half of HSE06's in our tests."]}, "run_times": {"this_calculation": ["r²SCAN+rVV10 single point, 13 runs (spin-polarised): from 8 s (22 atoms, 32 k-points) to 51 s (44 atoms, 16 k-points) on 16 vCPUs (AMD EPYC), summing to 5.0 min."]}}